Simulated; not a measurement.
{"material": "amorphous Ge₂₅Ga₁₂Se₆₃", "nominal_atomic_percent": {"Ga": 12.0, "Ge": 25.0, "Se": 63.0}, "how_its_cells_were_made": "A learned potential (a NEP) cooled 6 melts of about 100 atoms (starting temperature 1200 K) at 0.7 K/ps, under 0.3 GPa, and another, PET-MAD, annealed them. VASP, in r²SCAN+rVV10 without spin, then relaxed each glass's atoms and volume at 0 K. The melts were cooled under a load, which was chosen to bring six trial glasses near their measured densities. So fast a quench leaves more disorder than a real glass has, and the composition may really crystallise or unmix.", "cell": "Number 4 of 6. One cell's values scatter about the glass's.", "atoms_in_the_cell": {"Ga": 12, "Ge": 25, "Se": 63}, "structure": {"method": "A learned potential's quench, last relaxed in r²SCAN+rVV10 by our DFT code.", "cubic_cell_side_angstrom": 14.266, "positions_angstrom": {"Ga": [[12.87, 13.83, 4.25], [6.2, 6.75, 10.61], [2.21, 5.43, 5.82], [9.88, 5.95, 9.29], [10.98, 9.53, 7.11], [5.43, 10.31, 9.33], [4.26, 8.65, 12.37], [13.33, 11.29, 9.51], [13.57, 7.22, 8.08], [7.99, 9.01, 11.6], [12.33, 12.17, 13.4], [10.95, 6.66, 12.91]], "Ge": [[8.81, 1.92, 9.63], [14.21, 11.01, 2.0], [12.52, 5.06, 4.85], [6.67, 4.28, 8.08], [12.52, 2.55, 4.82], [11.93, 9.01, 10.85], [3.9, 11.51, 6.95], [13.52, 5.55, 9.82], [9.42, 0.38, 3.67], [3.33, 3.57, 3.18], [12.14, 2.8, 1.44], [11.54, 6.65, 1.47], [5.25, 10.89, 0.58], [9.32, 7.54, 4.38], [2.26, 9.18, 0.91], [5.67, 5.93, 4.65], [6.58, 0.96, 8.99], [2.47, 3.37, 0.24], [7.13, 12.7, 2.1], [0.34, 10.67, 6.76], [1.6, 3.9, 9.13], [0.17, 1.02, 12.93], [3.52, 1.62, 11.36], [10.94, 0.45, 11.31], [6.53, 13.54, 5.74]], "Se": [[5.61, 3.69, 3.9], [10.73, 12.8, 4.22], [10.43, 0.34, 8.99], [2.92, 5.53, 8.07], [0.14, 3.22, 13.91], [2.36, 1.67, 9.3], [7.76, 1.22, 5.17], [13.63, 3.67, 8.31], [8.92, 9.27, 5.93], [10.79, 8.47, 2.77], [4.9, 13.06, 1.44], [14.21, 6.63, 5.73], [6.14, 4.4, 10.38], [2.79, 5.29, 1.61], [5.79, 10.11, 6.94], [11.36, 5.11, 11.01], [11.23, 7.13, 7.64], [7.22, 7.19, 3.28], [3.55, 6.96, 4.53], [5.59, 0.46, 11.11], [10.14, 5.38, 4.98], [13.61, 10.75, 11.83], [10.14, 8.98, 12.67], [4.42, 9.14, 1.92], [2.3, 7.68, 13.33], [3.49, 11.78, 9.25], [12.69, 10.07, 5.53], [1.86, 3.25, 4.99], [7.34, 11.0, 10.59], [4.33, 8.14, 9.98], [2.35, 10.21, 5.65], [3.82, 3.67, 12.55], [7.14, 13.12, 8.03], [4.15, 13.6, 5.72], [1.1, 5.01, 11.18], [13.23, 0.99, 10.89], [7.62, 10.75, 0.82], [5.5, 2.36, 7.38], [13.73, 1.65, 2.97], [0.45, 9.23, 8.74], [13.41, 13.99, 0.28], [0.48, 12.5, 3.8], [12.94, 0.88, 6.34], [7.33, 11.81, 4.31], [2.36, 0.09, 12.74], [0.61, 8.76, 2.57], [1.62, 11.4, 0.36], [6.47, 7.56, 12.91], [13.12, 5.12, 2.5], [4.32, 11.0, 12.71], [13.0, 7.25, 13.97], [10.96, 10.77, 9.22], [8.19, 7.62, 9.49], [6.6, 6.28, 6.84], [0.13, 12.72, 7.97], [9.81, 5.47, 0.38], [3.17, 1.69, 1.74], [10.36, 2.59, 3.55], [9.37, 2.18, 11.91], [9.12, 3.86, 8.11], [10.25, 12.81, 12.46], [12.0, 10.95, 1.16], [8.52, 0.24, 1.49]]}}, "density": {"method": "The volume that VASP's r²SCAN+rVV10 gave after the learned potential's quench.", "known_error": "It was about 4% under the measured density in 32 chalcogenide glasses and films.", "g_per_cm3": 4.36}, "thermal_conductivity": {"method": "Calculated by the harmonic theory of Allen and Feldman, in r²SCAN+rVV10 without spin, by our plane-wave PAW DFT code. That relaxed the cell's atoms again at its volume, to 0.003 eV/Å, and found its force constants by perturbation theory, at 420 eV and Γ. They were interpolated to 4×4×4 wavevectors, with the long-ranged forces of the Born charges. A mode's diffusivity sums its couplings to the others by the heat flux, and we gave that sum's delta function a Gaussian's standard deviation of 0.45 meV, which is four spacings of the lower half of the modes. The modes have Bose–Einstein statistics, and the structure is frozen at every temperature. Anharmonicity, the long free paths of sound waves, any electrons' heat and a film's interfaces are left out.", "known_error": "It usually reads low, and it failed its check on changes. For about 35 chalcogenide glasses and films at room temperature, it gave a median of about 0.75 of the measured value, and 0.6 to 1.15 for eight in ten. Most bulk selenides read about 0.7, as did Ge₂Sb₂Te₅, the best-measured film, while one laboratory's films and two Te-rich glasses mostly read high. It followed the changes among bulk Ge–Ga–Se glasses, but among like tellurides it did worse than assuming none. Other temperatures are unchecked, and many such glasses soften or crystallise below 600 K.", "at_300_k_w_per_m_k": 0.183, "along_x_y_and_z_at_300_k_w_per_m_k": [0.207, 0.153, 0.19], "by_temperature_w_per_m_k": {"100 K": 0.158, "150 K": 0.172, "200 K": 0.178, "250 K": 0.181, "300 K": 0.183, "400 K": 0.185, "500 K": 0.186, "600 K": 0.187}}, "dielectric_response": {"method": "Perturbation theory in r²SCAN+rVV10 by our DFT code, on one shifted k-point, with the ions' part from the harmonic modes at Γ. One soft mode can dominate that part in a cell.", "known_error": "These weren't checked against measurements, and defect levels in a quenched cell's gap can inflate them. In 99 chalcogenide cells the electronic constant was a median 6% above that of a method in VASP, and the static one 9%.", "electronic_dielectric_constant": 6.5, "static_dielectric_constant": 9.7, "mean_born_charges_e": {"Ga": 2.36, "Ge": 2.34, "Se": -1.38}}, "run_times": ["r²SCAN+rVV10 relaxation, perturbation theory with a field and Allen–Feldman sums in our DFT code (100 atoms): 3,912 s on 16 vCPUs (AMD EPYC)."]}